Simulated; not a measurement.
{"formula": "HfIrCu", "space_group": "Cmcm", "property": "optical response and colour of a metal", "method": {"name": "r²SCAN", "program": "dft", "known_error": "In our tests on 21 metals, its reflectance near 633 nm missed the measured one by 4 percentage points in the median, but by 19 to 28 in copper, TiN and AuAl₂, and in an earlier test by 38 in VN."}, "notes": ["The spectrum is that of independent particles, without local fields or spin–orbit coupling. The free electrons' damping isn't calculated, but taken as 0.1 eV. The transitions between bands are smeared by 0.1 eV, and their lifetimes, which would smooth peaks and dips, are left out.", "A reflectance is a flat surface's at normal incidence, and the colour is that of its mirror reflection in daylight. They and ε are means over polarisations. The film is free-standing and has that mean ε, and the sunlight is AM1.5G. The sphere is far smaller than the wavelength, and a value for a range is a mean over photon energy.", "r²SCAN puts the filled d bands of Cu too high, so any transitions from them begin too low, in a true metal by some tenths of an eV.", "The lowest plasmon is taken as the first energy at which ε₁ rises through zero with an ε₂ under 2, or under 5 if that zero is sharp. The strongest peak of energy loss can lie far higher. Over 8 eV ε₁ often grazes zero, so the plasmon can be many eV wide, and another zero could have counted. Its energy hasn't been tested against measurement."], "values": {"unscreened_plasma_energy_of_free_electrons_eV": 4.26, "least_unscreened_plasma_energy_over_polarisations_eV": 3.84, "polarisation_of_plasmon_and_onset": "along a", "lowest_plasmon_eV": 15.07, "interband_onset_eV": null, "reflectance_percent": {"450 nm": 47, "550 nm": 52, "633 nm": 58, "650 nm": 58}, "permittivity_at_633_nm": {"ε1": -2.5, "ε2": 20}, "interband_ε2": {"0.5 eV": 95, "0.75 eV": 48, "1 eV": 32, "1.25 eV": 20, "1.5 eV": 21, "2 eV": 19, "3 eV": 14, "5 eV": 9.3}, "plasmonic_quality_−ε1/ε2_at_633_nm": 0.12, "colour_CIELAB": {"L*": 78, "a*": 3, "b*": 7, "C*": 7}, "sunlight_absorbed_by_an_opaque_piece_percent": 41, "daylight_through_a_10_nm_film_percent": 27, "width_of_hyperbolic_range_eV": 0.0, "absorption_of_a_small_sphere_in_water_um2_per_um3": {"400 to 700 nm": 16, "700 to 1350 nm": 5.4}, "mean_interband_ε2_from_800_to_2500_nm": 37}, "structure": {"cell": {"a": 4.196, "b": 9.092, "c": 5.051}, "sites": [["Hf", "4c", 0, 0.2877, 0.25], ["Ir", "4c", 0, 0.5996, 0.25], ["Cu", "4a", 0, 0, 0]], "relaxed_in": "r²SCAN", "starting_structure": "a calculated one from the Alexandria database"}, "ground_state": {"method": "r²SCAN", "program": "dft", "energy_above_hull_meV_per_atom": 27, "magnetic_order": "none"}, "notes_on_the_results": {"notes": ["The free electrons' plasma energy is 4.26 eV (4.7 along a, 3.8 along b and 4.2 along c). The plasmon is given for light polarised along a, where the crystal conducts best. That polarisation's ε₁ first rises through zero at 2.32 eV, but with an ε₂ of 11 that is too damped to count as a plasmon. The lowest zero that is sharp, or has little loss, is the plasmon at 15.07 eV.", "For light polarised along a, the ε₂ of the transitions between bands is already over 1 at 0.3 eV, the lowest energy that is looked at, so no onset is given. A clear window, in which it stays under 1 just above the plasmon, is looked for only where the plasmon lies under 5 eV.", "At 633 nm, by axis, ε is −5.2 + 12i along a, 9.5 + 21i along b and −12 + 28i along c. Depending on the polarisation, it reflects 56% along a, 50% along b and 67% along c, a contrast of 17 points.", "The absorption of a small sphere of it in water has no strong, clear peak between 0.5 and 5 eV, but rises to 51 μm² per μm³ by 5 eV. The sphere's plasmon needs ε₁ near −3.5 and a small ε₂.", "From 1.26 eV to 2.93 eV, ε₁ is negative for one polarisation and positive for another, and that is the widest of several such stretches. But to count as hyperbolic it has to be larger in size than ε₂ in both, and no such range is 0.05 eV wide. Within that stretch it comes nearest at 1.74 eV, where ε is −8.4 + 14i along a, 10 + 17i along b and −1.9 + 37i along c."]}, "run_times": {"this_property": ["r²SCAN single point with independent-particle optics (6 atoms, 672 k-points, 336-point k-mesh for the optics, 113 bands, k·p interpolation between the k-points): 1.8 min on 4 vCPUs (AMD EPYC)."]}}